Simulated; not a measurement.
{"material": "amorphous Ta₆₃La₃₇ oxide", "family": "amorphous high-κ oxides", "design": {"base": "Ta", "second": "La", "second_percent": 37, "third": null, "third_percent": 0, "fourth": null, "fourth_percent": 0, "nitrogen": 0}, "nominal_atomic_percent": {"La": 11.82, "O": 68.05, "Ta": 20.13}, "method": "One cell of this glass, which learned potentials quenched from the melt and DFT then relaxed. One cell's values scatter about the glass's. Springs kept the hot anions from pairing. So fast a quench leaves more disorder than a real glass has, and the composition may really crystallise or unmix. VASP then calculated the cells in r²SCAN+rVV10 at one k-point, without spin. A cell counts as relaxed if no force is over 0.15 eV/Å. A learned potential proposes how the ions follow a strain or a field, and directions in which it slides are pinned. That can leave one cell's modulus a fifth too high. The moduli are Voigt's averages, an upper bound. Neighbours are counted within 1.32 times the cation's usual distance to its three nearest anions, and their means are over the cations. The mean bond length averages each kind of bond's median. The formation energy is from the elements' crystals and molecules, whose runs had their own cutoff and k-meshes, with no correction. The electrons' responses are plain r²SCAN's. The spectrum is of independent electrons on a finer mesh, with the empty bands raised by HSE06's shift. Tauc's line is fitted where α is 30,000 to 200,000 per cm, and no gap is given where it ends well below the cells' lowest transitions. The index is at 633 nm, from ε∞ in a finite field, with that spectrum's dispersion.", "check_against_measurements": {"summary": "Against measurements on dense films and bulk glasses of oxides and oxynitrides, this method's mean error, and its root-mean-square error in a change, were: density 1% low and 5% (45 cases); Young's modulus 18% low and 21% (29 cases); index 1% high and 3% (34 cases); dielectric constant κ 3% low and 37% (76 cases); Tauc gap 13% low and 23% (31 cases, and 1 with no value). Over amorphous materials of all sorts, they were 1% high and 2% for 50 bond lengths, and 1% high and 13% for 53 coordination numbers. No formation energy or thermal conductivity was compared.", "properties": {"density": {"bar": "met", "least_change_taken_as_resolved": "12%"}, "Young's modulus": {"bar": "missed, with an error in a change of 21% (23% among films), against a bar of 11% and 64% for predicting no change", "least_change_taken_as_resolved": "26%"}, "refractive index": {"bar": "missed, with an error in a change of 4.1% among films, against a bar of 3.5% and 19% for predicting no change", "least_change_taken_as_resolved": "7%"}, "dielectric constant κ": {"bar": "missed, with an error in a change of 37% (45% among films), against a bar of 15% and 90% for predicting no change", "least_change_taken_as_resolved": "57%"}, "Tauc gap": {"bar": "missed, with an error in a change of 23%, against a bar of 9% and 39% for predicting no change", "least_change_taken_as_resolved": "26%"}, "mean bond length": {"bar": "missed, with an error in a change of 2.7% among films, against a bar of 2% and 22% for predicting no change", "least_change_taken_as_resolved": "4%"}, "mean coordination number": {"bar": "missed, with an error in a change of 13% (15% among films), against a bar of 10% and 69% for predicting no change", "least_change_taken_as_resolved": "17%"}}}, "known_limit": "In the comparison with measurements, five of nine films with much La or Zr had a calculated κ of 1.6 to 1.8 times the measured one, though two of LaLuO₃ had a third too little. So a rise in κ that comes from adding either may not be real.", "atoms_in_the_cell": {"La": 12, "O": 68, "Ta": 20}, "density_g_per_cm3": 7.374, "youngs_modulus_gpa": 95.684, "mean_coordination": 6.531, "mean_bond_length_angstrom": 2.203, "formation_energy_ev_per_atom": -3.334, "static_dielectric_constant": 19.054, "refractive_index": 2.077, "tauc_gap_ev": 4.896, "bulk_modulus_gpa": 88.426, "shear_modulus_gpa": 36.253, "electronic_dielectric_constant": 4.162, "hse06_gap_between_levels_at_gamma_ev": 4.736, "failures": [], "structure_from_the_learned_potential": {"cubic_cell_side_angstrom": 11.394, "positions_angstrom": {"La": [[3.473, 2.543, 7.59], [7.989, 4.25, 3.427], [2.728, 11.252, 4.821], [11.202, 5.646, 1.871], [3.153, 6.829, 7.702], [8.814, 3.555, 10.506], [11.021, 1.74, 6.145], [4.719, 6.128, 2.372], [6.812, 0.706, 6.865], [8.462, 8.24, 7.283], [5.13, 1.08, 10.687], [2.501, 7.972, 11.29]], "O": [[7.436, 5.715, 7.439], [9.746, 3.498, 1.469], [0.089, 7.636, 0.284], [7.374, 8.749, 1.294], [1.165, 0.874, 2.958], [9.461, 8.216, 3.071], [9.889, 5.442, 3.901], [9.88, 6.38, 6.567], [6.704, 9.679, 6.654], [7.707, 10.357, 3.448], [3.909, 0.178, 2.756], [0.588, 1.07, 0.484], [4.973, 5.063, 8.025], [10.984, 2.722, 10.04], [5.648, 9.012, 3.513], [10.344, 11.246, 10.309], [10.206, 8.944, 5.892], [8.672, 2.994, 8.118], [4.596, 10.062, 10.301], [2.725, 11.387, 7.086], [5.22, 6.902, 6.171], [10.227, 2.145, 3.738], [9.698, 5.7, 11.368], [3.505, 3.691, 2.812], [4.934, 7.803, 0.596], [3.531, 8.788, 5.086], [10.308, 10.824, 3.842], [2.29, 10.165, 0.861], [7.308, 7.876, 5.009], [2.891, 7.922, 2.457], [2.278, 2.286, 5.309], [3.911, 4.323, 5.915], [2.387, 8.898, 9.049], [4.92, 0.519, 8.448], [1.235, 9.497, 4.251], [0.957, 4.517, 4.327], [6.848, 4.891, 10.338], [1.947, 3.87, 10.51], [0.318, 7.214, 3.738], [6.891, 1.317, 3.201], [7.342, 9.518, 10.18], [1.307, 6.81, 5.947], [5.839, 2.898, 6.691], [4.519, 4.529, 0.518], [9.662, 8.126, 9.289], [4.554, 3.058, 9.676], [3.897, 6.414, 9.923], [2.23, 0.374, 9.672], [5.235, 11.168, 5.024], [10.731, 4.066, 6.331], [8.559, 10.899, 8.053], [5.917, 4.865, 4.352], [3.142, 5.999, 4.157], [0.929, 6.224, 9.58], [5.83, 10.868, 1.164], [0.96, 3.42, 1.735], [3.276, 1.884, 0.671], [8.691, 1.023, 5.413], [2.204, 5.677, 1.196], [7.964, 4.064, 5.671], [7.172, 6.392, 2.587], [2.009, 4.663, 7.81], [11.23, 0.309, 7.908], [7.617, 1.105, 10.275], [10.22, 5.025, 8.91], [4.393, 9.139, 7.386], [1.068, 2.446, 8.168], [9.395, 0.854, 1.705]], "Ta": [[11.184, 5.768, 5.32], [10.907, 2.045, 1.927], [8.571, 10.962, 9.847], [8.772, 0.581, 3.567], [5.756, 11.114, 3.19], [8.981, 4.599, 7.233], [5.489, 8.674, 5.622], [5.967, 4.739, 6.254], [2.186, 0.474, 1.415], [10.62, 6.864, 10.221], [7.578, 8.155, 3.105], [2.687, 3.882, 0.877], [2.272, 7.702, 4.15], [10.769, 9.06, 4.207], [5.959, 9.266, 0.125], [0.439, 0.973, 9.515], [0.733, 4.228, 9.08], [3.486, 10.354, 8.506], [2.75, 3.968, 4.491], [5.054, 4.88, 9.946]]}}, "structure_relaxed_by_dft": {"cubic_cell_side_angstrom": 11.28, "positions_angstrom": {"La": [[3.449, 2.546, 7.538], [7.97, 4.23, 3.42], [2.744, 11.189, 4.775], [11.089, 5.591, 1.938], [3.172, 6.813, 7.536], [8.701, 3.54, 10.505], [11.014, 1.756, 6.065], [4.742, 6.059, 2.362], [6.971, 0.805, 7.254], [8.314, 8.087, 7.144], [5.086, 1.004, 10.609], [2.471, 7.862, 11.149]], "O": [[7.353, 5.702, 7.348], [9.568, 3.392, 1.507], [0.067, 7.569, 0.36], [7.433, 8.765, 1.102], [1.079, 0.876, 2.953], [9.473, 8.34, 2.739], [9.705, 5.641, 4.002], [9.864, 6.287, 6.929], [6.712, 9.689, 6.548], [7.637, 10.275, 3.408], [3.842, 0.235, 2.662], [0.566, 1.094, 0.486], [4.934, 5.051, 7.931], [10.841, 2.681, 9.974], [5.634, 8.879, 3.33], [10.325, 10.975, 10.241], [10.24, 8.17, 5.545], [8.477, 2.919, 8.156], [4.456, 9.931, 10.195], [2.622, 0.042, 7.01], [5.259, 6.92, 6.033], [10.053, 2.186, 3.78], [9.529, 5.69, 0.114], [3.411, 3.648, 2.813], [4.998, 7.562, 0.46], [3.512, 8.779, 5.011], [10.137, 10.767, 4.364], [2.175, 10.035, 0.849], [7.356, 7.904, 4.86], [3.048, 7.89, 2.35], [2.158, 2.31, 5.266], [3.872, 4.303, 5.845], [2.314, 8.783, 8.879], [4.823, 0.543, 8.371], [1.265, 9.498, 4.012], [0.863, 4.67, 4.377], [6.82, 4.94, 10.243], [1.946, 3.861, 10.382], [0.416, 7.195, 3.579], [6.827, 1.337, 3.111], [7.068, 8.989, 9.724], [1.368, 6.92, 5.87], [5.784, 2.849, 6.659], [4.494, 4.473, 0.534], [9.515, 8.293, 9.426], [4.617, 3.032, 9.594], [3.774, 6.328, 9.795], [2.195, 0.351, 9.603], [5.155, 10.914, 4.877], [10.574, 4.093, 6.302], [8.725, 10.444, 7.929], [5.884, 4.814, 4.257], [3.143, 5.984, 4.112], [0.829, 6.201, 9.533], [5.755, 10.676, 1.09], [0.925, 3.414, 1.76], [3.212, 1.879, 0.626], [8.46, 1.159, 5.489], [2.165, 5.653, 1.185], [7.864, 4.017, 5.665], [7.18, 6.365, 2.463], [1.914, 4.689, 7.68], [11.052, 0.339, 7.82], [7.486, 0.502, 9.976], [10.016, 4.934, 9.005], [4.395, 9.114, 7.278], [1.068, 2.431, 8.121], [9.415, 0.652, 1.851]], "Ta": [[11.011, 6.012, 5.387], [10.805, 1.966, 1.962], [8.657, 10.286, 9.713], [8.646, 0.624, 3.692], [5.717, 11.0, 3.047], [8.887, 4.52, 7.238], [5.495, 8.724, 5.486], [5.918, 4.686, 6.18], [2.165, 0.45, 1.418], [10.43, 6.837, 10.211], [7.568, 8.143, 2.932], [2.655, 3.847, 0.887], [2.313, 7.705, 4.01], [10.697, 9.013, 4.007], [5.923, 9.055, 11.228], [0.396, 0.939, 9.457], [0.693, 4.208, 9.0], [3.411, 10.261, 8.406], [2.631, 4.017, 4.469], [5.022, 4.873, 9.856]]}}, "run_times": ["melt and quench on the learned potential PET-MAD-S 1.6 (with VASP's single points, to correct its pressure), 6 runs (100 to 101 atoms): 6,439 to 9,355 s each on 4 vCPUs (AMD EPYC).", "r²SCAN+rVV10 relaxation in VASP, 6 runs (100 to 101 atoms): 760 to 5,413 s each on 16 vCPUs (AMD EPYC, Intel Xeon).", "r²SCAN response to a field in VASP, 4 runs (100 atoms): 2,301 to 4,001 s each on 16 vCPUs (AMD EPYC).", "r²SCAN+rVV10 force constants in VASP, 4 runs (100 atoms): 1,024 to 2,137 s each on 16 vCPUs (AMD EPYC).", "r²SCAN+rVV10 elastic constants in VASP, 6 runs (100 to 101 atoms): 1,182 to 2,863 s each on 16 vCPUs (AMD EPYC, Intel Xeon).", "HSE06 levels in VASP, 4 runs (100 atoms): 343 to 599 s each on 16 vCPUs (AMD EPYC, Intel Xeon).", "r²SCAN optical spectrum in VASP, 4 runs (100 atoms): 836 to 1,903 s each on 16 vCPUs (AMD EPYC, Intel Xeon)."]}